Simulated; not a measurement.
{"formula": "C9H16B9CoP2", "space_group": "P-1", "property": "electric field gradients and quadrupole couplings", "method": {"name": "r²SCAN+rVV10", "program": "dft", "known_error": "In our tests on 74 crystals, 83 quadrupole couplings of various elements lay typically 10% from the measured ones, and within 25% four times in five, though small ones can be far off."}, "notes": ["The gradients are for atoms at rest. Vzz is the tensor's principal value of largest size. A coupling is the size of eQVzz/h, for the isotope's tabulated quadrupole moment Q (Stone, IAEA, INDC(NDS)-0833, 2021). A site's number counts its element's sites in the structure's order.", "Our tests had no ²H. Where water or a CH₃, NH₃ or NH₄ group turns, a measured coupling is an average, and can be far smaller."], "caution": "The crystal's structure or ground state is in some doubt; see the notes after the results.", "structure": {"cell": {"a": 7.082, "b": 9.096, "c": 11.712, "alpha": 75.49, "beta": 85.13, "gamma": 78.92}, "sites": [["Co", "2i", 0.1921, 0.4521, 0.2559], ["B", "2i", 0.0044, 0.1851, 0.8411], ["B", "2i", 0.0165, 0.6514, 0.2825], ["B", "2i", 0.0229, 0.6277, 0.1349], ["B", "2i", 0.1333, 0.8106, 0.28], ["B", "2i", 0.1558, 0.7731, 0.0418], ["B", "2i", 0.2186, 0.8814, 0.1336], ["B", "2i", 0.2518, 0.6198, 0.3382], ["B", "2i", 0.3803, 0.765, 0.2407], ["B", "2i", 0.3998, 0.7397, 0.0913], ["C", "2i", 0.0087, 0.6854, 0.7046], ["C", "2i", 0.0794, 0.316, 0.4], ["C", "2i", 0.1358, 0.256, 0.2182], ["C", "2i", 0.279, 0.2483, 0.3912], ["C", "2i", 0.3138, 0.2091, 0.2781], ["C", "2i", 0.3558, 0.8868, 0.6767], ["C", "2i", 0.3891, 0.844, 0.5668], ["C", "2i", 0.4325, 0.2229, 0.4677], ["C", "2i", 0.4992, 0.8597, 0.7546], ["P", "2i", 0.2885, 0.553, 0.068], ["P", "2i", 0.4677, 0.5464, 0.2287], ["H", "2i", 0.0084, 0.3585, 0.4736], ["H", "2i", 0.0818, 0.8946, 0.3448], ["H", "2i", 0.1024, 0.4113, 0.9064], ["H", "2i", 0.1225, 0.3675, 0.654], ["H", "2i", 0.1144, 0.2464, 0.1303], ["H", "2i", 0.1275, 0.827, 0.9399], ["H", "2i", 0.1542, 0.1, 0.8619], ["H", "2i", 0.1576, 0.6402, 0.7249], ["H", "2i", 0.2319, 1.0126, 0.0927], ["H", "2i", 0.213, 0.9434, 0.6987], ["H", "2i", 0.2912, 0.5746, 0.4398], ["H", "2i", 0.2704, 0.8673, 0.5083], ["H", "2i", 0.407, 0.2533, 0.552], ["H", "2i", 0.4726, 0.8935, 0.8377], ["H", "2i", 0.4655, 0.2322, 0.9726], ["H", "2i", 0.5063, 0.8128, 0.2726]], "relaxed_in": "r²SCAN+rVV10", "starting_structure": "a measured one from the Crystallography Open Database"}, "values": {"sites": {"Co": {"Vzz_1e21_V_per_m2": 12.5, "asymmetry": 0.36, "isotope": "59Co", "quadrupole_coupling_size_MHz": 127, "highest_NQR_line_MHz": 26.8}, "B1": {"Vzz_1e21_V_per_m2": -1.16, "asymmetry": 0.12, "Vzz_axis": "towards a neighbouring H", "isotope": "11B", "quadrupole_coupling_size_MHz": 1.14, "highest_NQR_line_MHz": 0.573}, "B2": {"Vzz_1e21_V_per_m2": -1.25, "asymmetry": 0.13, "Vzz_axis": "towards a neighbouring H", "isotope": "11B", "quadrupole_coupling_size_MHz": 1.23, "highest_NQR_line_MHz": 0.615}, "B3": {"Vzz_1e21_V_per_m2": -1.53, "asymmetry": 0.26, "Vzz_axis": "at 12° to the line to its nearest atom, an H", "isotope": "11B", "quadrupole_coupling_size_MHz": 1.5, "highest_NQR_line_MHz": 0.758}, "B4": {"Vzz_1e21_V_per_m2": -1.01, "asymmetry": 0.17, "Vzz_axis": "towards a neighbouring H", "isotope": "11B", "quadrupole_coupling_size_MHz": 0.992, "highest_NQR_line_MHz": 0.498}, "B5": {"Vzz_1e21_V_per_m2": -1.43, "asymmetry": 0.24, "Vzz_axis": "towards a neighbouring H", "isotope": "11B", "quadrupole_coupling_size_MHz": 1.41, "highest_NQR_line_MHz": 0.709}, "B6": {"Vzz_1e21_V_per_m2": -1.2, "asymmetry": 0.07, "Vzz_axis": "towards a neighbouring H", "isotope": "11B", "quadrupole_coupling_size_MHz": 1.18, "highest_NQR_line_MHz": 0.591}, "B7": {"Vzz_1e21_V_per_m2": -1.48, "asymmetry": 0.42, "Vzz_axis": "towards a neighbouring H", "isotope": "11B", "quadrupole_coupling_size_MHz": 1.45, "highest_NQR_line_MHz": 0.747}, "B8": {"Vzz_1e21_V_per_m2": -1.44, "asymmetry": 0.32, "Vzz_axis": "towards a neighbouring H", "isotope": "11B", "quadrupole_coupling_size_MHz": 1.41, "highest_NQR_line_MHz": 0.718}, "B9": {"Vzz_1e21_V_per_m2": -1.67, "asymmetry": 0.3, "Vzz_axis": "at 13° to the line to its nearest atom, an H", "isotope": "11B", "quadrupole_coupling_size_MHz": 1.63, "highest_NQR_line_MHz": 0.829}, "C1": {"Vzz_1e21_V_per_m2": 3.14, "asymmetry": 0.35}, "C2": {"Vzz_1e21_V_per_m2": 2.8, "asymmetry": 0.39}, "C3": {"Vzz_1e21_V_per_m2": 2.84, "asymmetry": 0.34}, "C4": {"Vzz_1e21_V_per_m2": 2.99, "asymmetry": 0.26}, "C5": {"Vzz_1e21_V_per_m2": 2.98, "asymmetry": 0.25}, "C6": {"Vzz_1e21_V_per_m2": 3.29, "asymmetry": 0.17}, "C7": {"Vzz_1e21_V_per_m2": 3.2, "asymmetry": 0.18}, "C8": {"Vzz_1e21_V_per_m2": 2.81, "asymmetry": 0.39}, "C9": {"Vzz_1e21_V_per_m2": 2.83, "asymmetry": 0.4}, "P1": {"Vzz_1e21_V_per_m2": -9.28, "asymmetry": 0.71}, "P2": {"Vzz_1e21_V_per_m2": -8.89, "asymmetry": 0.64}, "H1": {"Vzz_1e21_V_per_m2": 2.9, "asymmetry": 0.04, "isotope": "2H", "quadrupole_coupling_size_MHz": 0.2, "highest_NQR_line_MHz": 0.152}, "H2": {"Vzz_1e21_V_per_m2": 1.99, "asymmetry": 0.02, "isotope": "2H", "quadrupole_coupling_size_MHz": 0.138, "highest_NQR_line_MHz": 0.104}, "H3": {"Vzz_1e21_V_per_m2": 1.96, "asymmetry": 0.01, "isotope": "2H", "quadrupole_coupling_size_MHz": 0.136, "highest_NQR_line_MHz": 0.102}, "H4": {"Vzz_1e21_V_per_m2": 1.98, "asymmetry": 0.01, "isotope": "2H", "quadrupole_coupling_size_MHz": 0.137, "highest_NQR_line_MHz": 0.103}, "H5": {"Vzz_1e21_V_per_m2": 2.89, "asymmetry": 0.04, "isotope": "2H", "quadrupole_coupling_size_MHz": 0.199, "highest_NQR_line_MHz": 0.152}, "H6": {"Vzz_1e21_V_per_m2": 2.01, "asymmetry": 0.01, "isotope": "2H", "quadrupole_coupling_size_MHz": 0.139, "highest_NQR_line_MHz": 0.105}, "H7": {"Vzz_1e21_V_per_m2": 2.02, "asymmetry": 0.01, "isotope": "2H", "quadrupole_coupling_size_MHz": 0.139, "highest_NQR_line_MHz": 0.105}, "H8": {"Vzz_1e21_V_per_m2": 2.87, "asymmetry": 0.04, "isotope": "2H", "quadrupole_coupling_size_MHz": 0.198, "highest_NQR_line_MHz": 0.15}, "H9": {"Vzz_1e21_V_per_m2": 2.05, "asymmetry": 0.0, "isotope": "2H", "quadrupole_coupling_size_MHz": 0.142, "highest_NQR_line_MHz": 0.106}, "H10": {"Vzz_1e21_V_per_m2": 2.82, "asymmetry": 0.05, "isotope": "2H", "quadrupole_coupling_size_MHz": 0.195, "highest_NQR_line_MHz": 0.149}, "H11": {"Vzz_1e21_V_per_m2": 1.96, "asymmetry": 0.02, "isotope": "2H", "quadrupole_coupling_size_MHz": 0.135, "highest_NQR_line_MHz": 0.102}, "H12": {"Vzz_1e21_V_per_m2": 2.84, "asymmetry": 0.05, "isotope": "2H", "quadrupole_coupling_size_MHz": 0.196, "highest_NQR_line_MHz": 0.15}, "H13": {"Vzz_1e21_V_per_m2": 2.87, "asymmetry": 0.06, "isotope": "2H", "quadrupole_coupling_size_MHz": 0.198, "highest_NQR_line_MHz": 0.152}, "H14": {"Vzz_1e21_V_per_m2": 2.86, "asymmetry": 0.06, "isotope": "2H", "quadrupole_coupling_size_MHz": 0.198, "highest_NQR_line_MHz": 0.151}, "H15": {"Vzz_1e21_V_per_m2": 2.02, "asymmetry": 0.01, "isotope": "2H", "quadrupole_coupling_size_MHz": 0.14, "highest_NQR_line_MHz": 0.105}, "H16": {"Vzz_1e21_V_per_m2": 2.02, "asymmetry": 0.01, "isotope": "2H", "quadrupole_coupling_size_MHz": 0.139, "highest_NQR_line_MHz": 0.105}}}, "ground_state": {"method": "r²SCAN+rVV10", "program": "dft", "energy_above_hull_meV_per_atom": 188, "magnetic_order": "none"}, "notes_on_the_results": {"notes": ["By Löwdin's projections, B3's p orbital along the axis of Vzz holds 0.99 electrons, and the two across it 0.75 each on average; B7's p orbital along the axis of Vzz holds 0.99 electrons, and the two across it 0.76 each on average; B9's p orbital along the axis of Vzz holds 0.99 electrons, and the two across it 0.72 each on average. These counts move charge from anions to cations, so they compare only between sites with like neighbours, and to about 0.03 electron. In our tests such counts followed large changes of a gradient, but not always those of about 10%.", "The remaining notes are on the crystal's structure and ground state.", "In our tests on crystals of molecules, so narrow a gap in r²SCAN+rVV10 was typically 40 to 50% narrower than HSE06's."]}, "run_times": {"this_property": ["r²SCAN+rVV10 single point with electric field gradients (74 atoms, 60 k-points): 33 s on 16 vCPUs (AMD EPYC).", "r²SCAN+rVV10 single point (74 atoms, 60 k-points): 63 s on 16 vCPUs (Intel Xeon).", "Together these used 26 vCPU-minutes."]}}